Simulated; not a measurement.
{"formula": "Ba2CoO4", "space_group": "Cmcm", "property": "magnetic ordering temperature, exchange couplings and magnons", "method": {"name": "r²SCAN+U (U = 2.3 eV on Co) fit to collinear orders' energies, with a classical Monte Carlo", "program": "The DFT code and UppASD 6.0.2", "known_error": "On oxides and fluorides with a U it was mostly too low, and came within a quarter of the measured ordering temperature for 7 of 9 in our first test but only 1 of 11 in a second, where it gave 0.1 to 2 times the measured one, and it was far too high for a ferromagnetic iodide."}, "notes": ["These values belong to the calculated collinear order, which may well not be the real one, and another order would have others.", "The couplings are from the energies of collinear orders, with the relaxed crystal held. 15 runs were made, in cells of up to 28 atoms. The k-meshes have 16 to 36 points.", "The model leaves out anisotropy, which can hold a collinear order against a small gain.", "The Curie–Weiss temperature is much rougher than an ordering temperature, and can have the wrong sign where couplings compete.", "A coupling's neighbours are the number of such pairs that an atom of its first site has, on average.", "With the same couplings, quantum spins S would have mean-field and Curie–Weiss temperatures (S + 1)/S times as large as these classical ones.", "With a U the couplings and magnons may still be too strong. Classical spins order too low, which can hide that in the temperature.", "The remaining notes are on the crystal's structure and ground state.", "In our tests on oxides, the gap in r²SCAN with a U missed measured ones by 0.5 eV on average, and was about as often too wide as too narrow.", "r²SCAN+U can choose the wrong magnetic order, or give one to a crystal that really has none."], "caution": "Some of these results are doubtful; see the notes after them.", "values": {"neel_temperature_K": null, "mean_field_temperature_K": null, "curie_weiss_temperature_K": -115, "model_keeps_the_order": false, "magnon_bandwidth_meV": null, "mean_spins_with_what_they_induce_μB": {"Co": 5.0}, "chief_couplings": [{"pair": "Co–Co", "distance_Å": 4.42, "neighbours": 2, "spins": "half opposed", "J_meV": -1.7}, {"pair": "Co–Co", "distance_Å": 5.56, "neighbours": 4, "spins": "half opposed", "J_meV": -2.3}, {"pair": "Co–Co", "distance_Å": 5.7, "neighbours": 2, "spins": "opposed", "J_meV": -8.7}, {"pair": "Co–Co", "distance_Å": 7.17, "neighbours": 4, "spins": "parallel", "J_meV": 0.13}, {"pair": "Co–Co", "distance_Å": 8.08, "neighbours": 2, "spins": "parallel", "J_meV": -0.06}, {"pair": "Co–Co", "distance_Å": 8.94, "neighbours": 2, "spins": "half opposed", "J_meV": -0.02}]}, "measured": ["Measured on Ba2CoO4 (P21/c): Curie-Weiss temperature -109 K (roughly, along a, from the magnetic susceptibility, on a single crystal)."], "structure": {"cell": {"a": 8.078, "b": 11.848, "c": 5.703}, "sites": [["Ba", "8g", 0.2428, 0.1413, 0.25], ["Co", "4c", 0, 0.8574, 0.25], ["O", "8f", 0, 0.2386, 0.5049], ["O", "8g", 0.1943, 0.9277, 0.25]], "relaxed_in": "r²SCAN+U (U = 2.3 eV on Co)", "starting_structure": "a calculated one from the Alexandria database"}, "ground_state": {"method": "r²SCAN+U", "program": "dft", "energy_above_hull_meV_per_atom": 122, "magnetic_order": "antiferromagnetic"}, "notes_on_the_results": {"notes": ["They are fitted to E = −Σ J e·e over pairs of unit vectors, so a positive J favours parallel spins. There are 6 couplings, out to 8.9 Å, which take in those of longer bonds. The fit misses the energies by 0.02 meV per spin, where those energies span 24 meV per spin.", "All of one atom's couplings add up to: Co +17.7 meV. In such a sum each counts as positive where it favours this order. In the model, parallel spins lie 24 meV per spin above this order, with the structure held.", "Cooled in UppASD, the model ends in a spiral or canted state, 0.58 meV per spin below this order. That gain is 6.1% of the cooled state's energy. In that state the Co–Co pairs at 5.56 Å that are parallel in this order have a mean cosine of −0.17, and the Co–Co pairs at 5.56 Å that are opposed in this order have a mean cosine of −0.17.", "In a classical Monte Carlo (UppASD) the cooled state orders at 23 K, against 72 K in mean field. Since that state isn't the collinear order that was calculated, neither of its temperatures is given as a value.", "The remaining notes are on the crystal's structure and ground state.", "The crystal lies 122 meV per atom above another structure of this formula, one from the Materials Project in space group P2_1/c."]}, "run_times": {"this_property": ["r²SCAN+U single point, 8 runs (28 atoms, spin-polarised): from 9 s (18 k-points) to 19 s (24 k-points) on 16 vCPUs, summing to 94 s.", "r²SCAN+U single point, 7 runs (spin-polarised): from 21 s (14 atoms, 36 k-points) to 74 s (28 atoms, 18 k-points) on 4 vCPUs (Intel Xeon), summing to 4.5 min.", "UppASD, classical Heisenberg Monte Carlo temperature scan with the model's ground state (4 spins and 32 couplings per cell, supercells of some thousands of spins): 20 s on 16 vCPUs (Intel Xeon).", "Together these used 49 vCPU-minutes."]}}